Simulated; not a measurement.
{"material": "amorphous Ta₀.₆Hf₀.₄O₂.₃ on monolayer MoS₂", "family": "amorphous insulators on monolayer channels", "design": {"channel": "MoS2", "host": "Ta", "guest": "Hf", "share": 0.4, "nitrogen": 0}, "what": "one periodic stack of amorphous Ta₀.₆Hf₀.₄O₂.₃ and monolayer MoS₂, with two interfaces", "formula": "Hf13Mo12Ta20H8O80S24", "method": "A stack is periodic, with one perfect trigonal prismatic sheet of 12 formula units between the two faces of a film of the insulator. The film was melted and quenched alone by the learned potential PET-MAD, with every mass set to 25 u, and four hydrogens on each face, which extra anions balance (two H₂O in an oxide). Restraints kept it within 21 Å, the anions apart, and each hydrogen on an anion near its face. That potential, with D3's dispersion, laid the sheet on the film and set the stack's height. Then r²SCAN+rVV10 relaxed its atoms for up to about eight steps at Γ, and r²SCAN at one other k-point lined up the sheet and the film's middle by the potentials at their atoms. The insulator's edges are medians over 6 cells of the glass alone, which PET-MAD quenched and r²SCAN relaxed. They are from PBE0 with 1/ε∞ of exact exchange, in one snapshot of PET-MAD's zero-point and 300 K vibrations. The sheet is cut from the 2H crystal, as r²SCAN+rVV10 relaxes that. Its edges are the free sheet's in HSE06, each moved as spin–orbit coupling moves r²SCAN's. The code is our DFT code, but for the crystal, the spin–orbit shifts and the glass's ε∞, which are VASP's.", "check_against_measurements": {"summary": "This method failed its check, against 20 barriers for holes by photoemission on MoS₂ and WS₂ of one or more layers. A change of insulator was 1.31 eV off (root mean square), where 0.5 was allowed and predicting no change gives 1.28. The values were 1.0 eV off, and the worst, one each of TiO₂ and ZnO, 2.5 eV. Three changes of channel on silica were 0.95 eV off, against 0.57. Six conduction edges by internal photoemission were from 0.4 eV too low to 1.4 eV too high. These figures are from before hydrogen was tethered to the anions in the melt. The channel's gap, which the barrier for electrons subtracts, is unchecked, as are the density, the permittivity and the bonds.", "properties": {}}, "caveats": ["The barriers rest on the dipoles of the film's faces, which the potential and the assumed amount of hydrogen set, and the standard errors leave that out. The potential feels no long-range field, and nothing keeps a film unpolarised. So a stack's barriers are for the film's middle, between faces whose own can differ by 2 eV. An insulator that is grown on a sheet may meet it quite differently, and its screening of the sheet's gap isn't included.", "A stack has a gap if r²SCAN gives it over 0.3 eV at its one k-point. The others are averaged in, and the mean is unsound if they are the majority.", "By our own rule, a cell is partly crystallised if its cations' strongest Bragg peak is over half a perfect crystal's. Glassy ones have 0.15 to 0.4 of it, and some lie between.", "The hybrid's gaps of these glasses can miss those of real films by about 2 eV either way. Silica's is 9.9 eV against a measured 8.9 (Afanas'ev and Stesmans, 2000).", "The quick quench leaves defects in some films, such as molecules of water, or silicon with under four anions."], "this_stack": {"electron_barrier_ev": 2.035, "hole_barrier_ev": 1.507, "r2scan_gap_at_one_k_point_ev": 2.13}, "mean_of_all_stacks": {"electron_barrier_ev": 1.571, "hole_barrier_ev": 1.972, "percent_with_a_gap": 100.0}, "partly_crystallised": false, "strongest_bragg_peak_of_the_cations": 0.203, "closest_pair_across_without_hydrogen": {"atoms": "S–O", "angstrom": 3.0}, "hydrogens_on_no_anion": 0, "oxygens_with_two_or_more_hydrogens": 0, "quench_ps": 13.8, "structure_from_learned_potential": {"lattice_angstrom": [[11.0, 0.0, 0.0], [-5.5, 9.526, 0.0], [0.0, 0.0, 25.001]], "sites_fractional": [["Mo", 0.1757, 0.6633, 0.0681], ["S", 0.8445, 0.3307, 0.0067], ["S", 0.8429, 0.33, 0.1306], ["Mo", 0.3425, 0.997, 0.0675], ["S", 0.0089, 0.6627, 0.0066], ["S", 0.0096, 0.6642, 0.1304], ["Mo", 0.1749, 0.1636, 0.0674], ["S", 0.8416, 0.829, 0.006], ["S", 0.8426, 0.8314, 0.1304], ["Mo", 0.3422, 0.4981, 0.068], ["S", 0.009, 0.1646, 0.0055], ["S", 0.0094, 0.1636, 0.1301], ["Mo", 0.5094, 0.8307, 0.0678], ["S", 0.1756, 0.4973, 0.0059], ["S", 0.176, 0.4982, 0.1304], ["Mo", 0.5095, 0.3305, 0.068], ["S", 0.1748, 0.9963, 0.0055], ["S", 0.1759, 0.9979, 0.1297], ["Mo", 0.6757, 0.6646, 0.0688], ["S", 0.3429, 0.3313, 0.0057], ["S", 0.342, 0.3301, 0.1295], ["Mo", 0.8431, 0.997, 0.0675], ["S", 0.5101, 0.6643, 0.006], ["S", 0.5085, 0.6647, 0.1305], ["Mo", 0.6767, 0.1642, 0.0679], ["S", 0.3422, 0.83, 0.0056], ["S", 0.3418, 0.8307, 0.1296], ["Mo", 0.8423, 0.4965, 0.0687], ["S", 0.51, 0.1646, 0.0056], ["S", 0.5089, 0.1633, 0.1299], ["Mo", 0.0083, 0.8298, 0.0682], ["S", 0.6758, 0.4994, 0.0072], ["S", 0.6751, 0.4972, 0.1307], ["Mo", 0.0101, 0.3308, 0.0685], ["S", 0.6764, 0.9976, 0.0054], ["S", 0.6776, 0.9982, 0.1294], ["Hf", 0.9031, 0.1614, 0.5222], ["Hf", 0.4835, 0.3749, 0.6773], ["O", 0.9883, 0.8305, 0.3504], ["O", 0.5143, 0.3176, 0.3302], ["O", 0.313, 0.4238, 0.3474], ["O", 0.6203, 0.5581, 0.2787], ["O", 0.6303, 0.8016, 0.6644], ["O", 0.915, 0.6942, 0.89], ["O", 0.3012, 0.9768, 0.4115], ["O", 0.3021, 0.8618, 0.7409], ["O", 0.6839, 0.7856, 0.7823], ["O", 0.9312, 0.4496, 0.6849], ["O", 0.501, 0.4804, 0.6085], ["Ta", 0.5772, 0.8884, 0.6175], ["O", 0.21, 0.1057, 0.3302], ["Ta", 0.1231, 0.3083, 0.3094], ["O", 0.7577, 0.1479, 0.6912], ["O", 0.1122, 0.6966, 0.3926], ["O", 0.5707, 0.9668, 0.7735], ["O", 0.886, 0.5747, 0.2597], ["Ta", 0.9031, 0.1249, 0.6538], ["O", 0.2368, 0.1365, 0.5475], ["Ta", 0.3161, 0.7336, 0.4342], ["O", 0.5731, 0.1784, 0.3976], ["O", 0.9583, 0.2765, 0.594], ["O", 0.3939, 0.6521, 0.7902], ["O", 0.593, 0.5752, 0.7129], ["O", 0.1934, 0.0329, 0.7979], ["O", 0.2446, 0.6118, 0.6848], ["O", 0.1249, 0.8829, 0.4913], ["Ta", 0.4378, 0.5549, 0.5567], ["O", 0.2581, 0.488, 0.5862], ["O", 0.475, 0.7492, 0.5678], ["O", 0.7252, 0.3839, 0.91], ["Hf", 0.8863, 0.6164, 0.8178], ["O", 0.4971, 0.9788, 0.6556], ["O", 0.7926, 0.915, 0.8835], ["O", 0.4035, 0.3947, 0.8461], ["O", 0.191, 0.7301, 0.2745], ["O", 0.8777, 0.4274, 0.8205], ["O", 0.3368, 0.2374, 0.4236], ["O", 0.1965, 0.8918, 0.5911], ["O", 0.7501, 0.031, 0.5927], ["O", 0.0694, 0.0016, 0.4267], ["O", 0.6816, 0.2954, 0.2505], ["O", 0.8132, 0.939, 0.3805], ["Hf", 0.6928, 0.8168, 0.4443], ["O", 0.8279, 0.7321, 0.4428], ["O", 0.4746, 0.1371, 0.5037], ["O", 0.0279, 0.5744, 0.596], ["O", 0.6399, 0.6616, 0.5146], ["O", 0.3814, 0.4491, 0.4954], ["O", 0.8055, 0.9723, 0.4918], ["O", 0.499, 0.7991, 0.4565], ["Ta", 0.6874, 0.4316, 0.298], ["Ta", 0.6352, 0.2483, 0.4639], ["O", 0.1102, 0.4681, 0.7745], ["Ta", 0.2428, 0.6513, 0.7568], ["O", 0.2493, 0.5468, 0.4259], ["O", 0.9313, 0.7798, 0.7641], ["Ta", 0.9974, 0.0142, 0.3572], ["Hf", 0.2384, 0.3567, 0.4362], ["O", 0.7872, 0.2303, 0.4876], ["O", 0.6565, 0.3642, 0.6661], ["O", 0.1214, 0.9384, 0.6844], ["O", 0.4028, 0.0205, 0.3049], ["Ta", 0.0215, 0.797, 0.4254], ["O", 0.9914, 0.1226, 0.2917], ["Ta", 0.4843, 0.5771, 0.3201], ["O", 0.7489, 0.4632, 0.5662], ["O", 0.2367, 0.7303, 0.5033], ["Ta", 0.0919, 0.736, 0.5464], ["Ta", 0.1735, 0.052, 0.6145], ["Hf", 0.7742, 0.7736, 0.7126], ["O", 0.3062, 0.2085, 0.6504], ["Hf", 0.7386, 0.9807, 0.8202], ["Ta", 0.3747, 0.1267, 0.3589], ["O", 0.8416, 0.6625, 0.6654], ["O", 0.883, 0.981, 0.6991], ["O", 0.8943, 0.1491, 0.7898], ["O", 0.6982, 0.2466, 0.7686], ["O", 0.5216, 0.9388, 0.236], ["O", 0.5752, 0.664, 0.3798], ["O", 0.6744, 0.4341, 0.4648], ["O", 0.0807, 0.2251, 0.3811], ["Ta", 0.3808, 0.8403, 0.2909], ["Hf", 0.3677, 0.2183, 0.7974], ["O", 0.9148, 0.7334, 0.5609], ["Ta", 0.6912, 0.2699, 0.8484], ["O", 0.4414, 0.6927, 0.2815], ["O", 0.4484, 0.1679, 0.7331], ["O", 0.3849, 0.371, 0.7484], ["Hf", 0.1031, 0.458, 0.6344], ["Hf", 0.523, 0.5661, 0.7877], ["O", 0.8218, 0.4851, 0.3514], ["O", 0.0426, 0.2885, 0.6898], ["Hf", 0.0257, 0.5972, 0.3217], ["O", 0.7023, 0.1166, 0.8685], ["O", 0.4963, 0.1982, 0.8457], ["Ta", 0.5658, 0.083, 0.7235], ["O", 0.389, 0.8055, 0.3629], ["O", 0.0843, 0.2621, 0.4871], ["O", 0.0932, 0.6947, 0.7874], ["O", 0.6819, 0.5335, 0.8123], ["Hf", 0.2793, 0.0845, 0.4779], ["O", 0.2368, 0.3651, 0.2463], ["Ta", 0.8284, 0.5045, 0.6372], ["Ta", 0.1411, 0.8818, 0.7512], ["O", 0.9605, 0.6294, 0.4807], ["Hf", 0.9171, 0.3189, 0.7535], ["Ta", 0.7769, 0.5996, 0.5113], ["O", 0.0536, 0.4327, 0.3124], ["O", 0.0094, 0.0638, 0.6071], ["H", 0.5672, 0.8937, 0.2191], ["H", 0.2467, 0.3148, 0.2166], ["H", 0.9107, 0.6023, 0.2229], ["H", 0.6178, 0.195, 0.2501], ["H", 0.82, 0.8456, 0.8893], ["H", 0.4449, 0.4004, 0.8807], ["H", 0.0008, 0.7412, 0.91], ["H", 0.7884, 0.4822, 0.9174]]}, "structure_after_r2scan": {"lattice_angstrom": [[11.0, 0.0, 0.0], [-5.5, 9.526, 0.0], [0.0, 0.0, 25.001]], "sites_fractional": [["Mo", 0.1983, 0.6642, 0.075], ["S", 0.8651, 0.3309, 0.0127], ["S", 0.8648, 0.3309, 0.1378], ["Mo", 0.3644, 0.9975, 0.0747], ["S", 0.0313, 0.6642, 0.0128], ["S", 0.0315, 0.6648, 0.1372], ["Mo", 0.1975, 0.164, 0.0748], ["S", 0.8639, 0.831, 0.0127], ["S", 0.8653, 0.8319, 0.1379], ["Mo", 0.3649, 0.4984, 0.0752], ["S", 0.0311, 0.1646, 0.0124], ["S", 0.0318, 0.1648, 0.1376], ["Mo", 0.5314, 0.8314, 0.0752], ["S", 0.1984, 0.4977, 0.0126], ["S", 0.198, 0.498, 0.1378], ["Mo", 0.5319, 0.3306, 0.0751], ["S", 0.1974, 0.9976, 0.0122], ["S", 0.198, 0.9978, 0.1374], ["Mo", 0.6981, 0.6651, 0.0758], ["S", 0.3652, 0.3316, 0.0126], ["S", 0.3647, 0.3305, 0.1369], ["Mo", 0.8651, 0.9981, 0.075], ["S", 0.5319, 0.6649, 0.0129], ["S", 0.5311, 0.665, 0.1381], ["Mo", 0.6981, 0.1644, 0.075], ["S", 0.3649, 0.8308, 0.0124], ["S", 0.3637, 0.8308, 0.1373], ["Mo", 0.8643, 0.4972, 0.0752], ["S", 0.5317, 0.1645, 0.0122], ["S", 0.5304, 0.1629, 0.1372], ["Mo", 0.031, 0.8315, 0.075], ["S", 0.6978, 0.4993, 0.0135], ["S", 0.6979, 0.4973, 0.1379], ["Mo", 0.0315, 0.3312, 0.0752], ["S", 0.6982, 0.9979, 0.0125], ["S", 0.699, 0.9983, 0.1373], ["Hf", 0.8871, 0.145, 0.5205], ["Hf", 0.4814, 0.3837, 0.6745], ["O", 0.9786, 0.8356, 0.3468], ["O", 0.5085, 0.3157, 0.3328], ["O", 0.307, 0.4203, 0.3554], ["O", 0.6225, 0.548, 0.2767], ["O", 0.6176, 0.8067, 0.6644], ["O", 0.9109, 0.69, 0.8905], ["O", 0.2624, 0.9624, 0.4084], ["O", 0.294, 0.8702, 0.7375], ["O", 0.6746, 0.7941, 0.779], ["O", 0.9241, 0.4581, 0.6778], ["O", 0.4974, 0.4848, 0.6047], ["Ta", 0.5656, 0.8894, 0.6156], ["O", 0.2132, 0.1368, 0.3267], ["Ta", 0.1373, 0.2912, 0.3082], ["O", 0.7488, 0.158, 0.6862], ["O", 0.1, 0.6877, 0.3875], ["O", 0.5653, 0.9757, 0.7673], ["O", 0.8859, 0.5588, 0.2604], ["Ta", 0.8933, 0.1327, 0.6503], ["O", 0.2371, 0.148, 0.5459], ["Ta", 0.3003, 0.7173, 0.4339], ["O", 0.547, 0.1547, 0.3966], ["O", 0.9492, 0.2786, 0.5895], ["O", 0.3846, 0.6605, 0.7862], ["O", 0.5886, 0.5824, 0.7102], ["O", 0.1882, 0.0404, 0.795], ["O", 0.2371, 0.6178, 0.6799], ["O", 0.0924, 0.8837, 0.492], ["Ta", 0.4333, 0.557, 0.5526], ["O", 0.2538, 0.49, 0.5822], ["O", 0.4726, 0.7507, 0.5645], ["O", 0.7263, 0.3819, 0.9091], ["Hf", 0.88, 0.6253, 0.816], ["O", 0.4877, 0.9863, 0.6512], ["O", 0.8072, 0.9369, 0.8762], ["O", 0.3961, 0.4053, 0.8427], ["O", 0.1908, 0.7146, 0.2757], ["O", 0.8679, 0.4357, 0.8161], ["O", 0.3256, 0.2281, 0.4253], ["O", 0.1839, 0.8991, 0.588], ["O", 0.7403, 0.0293, 0.5906], ["O", 0.0528, 0.0014, 0.4229], ["O", 0.6627, 0.2754, 0.2513], ["O", 0.7888, 0.93, 0.3776], ["Hf", 0.6785, 0.7956, 0.4423], ["O", 0.8236, 0.725, 0.4378], ["O", 0.4603, 0.1197, 0.5025], ["O", 0.0303, 0.5788, 0.5904], ["O", 0.6361, 0.6487, 0.5099], ["O", 0.3719, 0.4492, 0.4917], ["O", 0.7855, 0.9553, 0.4893], ["O", 0.4759, 0.7564, 0.4564], ["Ta", 0.6824, 0.4175, 0.298], ["Ta", 0.6188, 0.2307, 0.4617], ["O", 0.1013, 0.4759, 0.77], ["Ta", 0.2344, 0.6587, 0.7517], ["O", 0.2107, 0.5278, 0.4278], ["O", 0.924, 0.7918, 0.7638], ["Ta", 0.9719, 0.0075, 0.3562], ["Hf", 0.2241, 0.3476, 0.4362], ["O", 0.7703, 0.2109, 0.4831], ["O", 0.6562, 0.3806, 0.6598], ["O", 0.1129, 0.9478, 0.6812], ["O", 0.3733, 0.0067, 0.3047], ["Ta", 0.0213, 0.8002, 0.4199], ["O", 0.9904, 0.1131, 0.2873], ["Ta", 0.4753, 0.5561, 0.3168], ["O", 0.7383, 0.4441, 0.5588], ["O", 0.235, 0.7493, 0.5], ["Ta", 0.0843, 0.742, 0.544], ["Ta", 0.1658, 0.0638, 0.6125], ["Hf", 0.7684, 0.7804, 0.7103], ["O", 0.2954, 0.2207, 0.6486], ["Hf", 0.7347, 0.9918, 0.8153], ["Ta", 0.3592, 0.1225, 0.3577], ["O", 0.8372, 0.6694, 0.6653], ["O", 0.8739, 0.9871, 0.6945], ["O", 0.8856, 0.1612, 0.7841], ["O", 0.6892, 0.255, 0.7649], ["O", 0.5357, 0.9526, 0.2472], ["O", 0.5709, 0.6456, 0.3762], ["O", 0.6629, 0.4192, 0.4586], ["O", 0.0639, 0.2201, 0.3787], ["Ta", 0.3775, 0.8336, 0.2941], ["Hf", 0.3588, 0.2283, 0.7935], ["O", 0.8933, 0.7015, 0.5642], ["Ta", 0.6836, 0.2744, 0.8449], ["O", 0.4407, 0.6888, 0.2854], ["O", 0.4444, 0.1831, 0.7287], ["O", 0.3784, 0.3814, 0.745], ["Hf", 0.0974, 0.4601, 0.6297], ["Hf", 0.5153, 0.5752, 0.7844], ["O", 0.8197, 0.4581, 0.3496], ["O", 0.0343, 0.2951, 0.6862], ["Hf", 0.0237, 0.5687, 0.3197], ["O", 0.685, 0.1148, 0.8637], ["O", 0.4918, 0.2146, 0.8415], ["Ta", 0.5576, 0.0918, 0.7185], ["O", 0.3858, 0.8109, 0.3669], ["O", 0.068, 0.2422, 0.4857], ["O", 0.0824, 0.7002, 0.782], ["O", 0.6766, 0.5484, 0.8114], ["Hf", 0.2665, 0.076, 0.4789], ["O", 0.3058, 0.3889, 0.2592], ["Ta", 0.8281, 0.5203, 0.6287], ["Ta", 0.1314, 0.8892, 0.7481], ["O", 0.959, 0.6301, 0.4775], ["Hf", 0.9074, 0.3314, 0.7481], ["Ta", 0.7697, 0.582, 0.5042], ["O", 0.067, 0.4173, 0.3052], ["O", 0.0003, 0.0705, 0.6015], ["H", 0.5964, 0.9185, 0.235], ["H", 0.323, 0.3612, 0.2245], ["H", 0.9114, 0.6052, 0.2261], ["H", 0.6102, 0.1731, 0.2521], ["H", 0.8253, 0.8638, 0.8871], ["H", 0.4396, 0.4102, 0.8767], ["H", 0.9946, 0.7325, 0.912], ["H", 0.7848, 0.4816, 0.9157]]}, "definitions": "The barrier for holes is the channel's valence edge less the insulator's, and that for electrons is the insulator's conduction edge less the channel's. By our own rule, the glass's valence edge passes over one filled level for every 20 anions, which in oxides usually puts it 0.2 to 0.7 eV under the highest, and with nitrogen can put it further. Its conduction edge passes over up to as many empty levels that are spread over fewer than ten atoms.", "run_times": ["r²SCAN and HSE06 on the channel in our DFT code, 2 runs (3 to 12 atoms): 8 to 30 s each on 16 vCPUs (AMD EPYC, Intel Xeon).", "melt, quench and vibrations of the glass with PET-MAD, 6 runs (99 atoms): 2,014 to 2,420 s each on 4 vCPUs (AMD EPYC).", "r²SCAN relaxation of the glass in our DFT code, 6 runs (99 atoms): 110 to 450 s each on 16 vCPUs (AMD EPYC, Intel Xeon).", "levels of the glass in our DFT code, once with HSE06 and twice with dielectric-dependent PBE0, 6 runs (99 atoms): 310 to 580 s each on 16 vCPUs (AMD EPYC, Intel Xeon).", "melt and quench of the film with PET-MAD, 16 runs (121 atoms): 1,759 to 2,041 s each on 4 vCPUs (AMD EPYC).", "relaxation of the sheet on the film with PET-MAD and D3, 16 runs (157 atoms): 407 to 778 s each on 4 vCPUs (AMD EPYC, Intel Xeon).", "r²SCAN+rVV10 relaxation of the stack in our DFT code, 16 runs (157 atoms): 81 to 252 s each on 16 vCPUs (AMD EPYC, Intel Xeon)."]}